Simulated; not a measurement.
{"formula": "Li4Sr3Si2N6", "space_group": "C2/m", "property": "dielectric response", "method": {"name": "r²SCAN perturbation theory, at 0 K", "program": "dft", "known_error": "In our tests against measurements, in r²SCAN, electronic permittivities of main-group and closed-shell compounds were typically 4% too high (65 crystals), and static ones from 20 to 40 were 16% off (20, mostly measured at room temperature)."}, "notes": ["The indices and the reflectance, at normal incidence, hold well below the gap and above the vibrations, and the polarisability is by Clausius and Mossotti's relation. A single permittivity is a mean over directions, and the single index and the reflectance follow from the mean electronic permittivity. The principal indices are listed lowest first, and the birefringence is their spread.", "Tensors have x along a and y in the plane of a and b, and a Born tensor is that of the atom at its site's listed position, with a row for each direction of the field. An element's sites are numbered in the structure's order.", "The listed frequencies are harmonic, at Γ and transverse, with each degenerate set given once. Stability away from Γ wasn't calculated.", "The remaining notes are on the crystal's structure and ground state.", "The gap in r²SCAN is typically 20 to 30% too narrow, by our tests."], "structure": {"cell": {"a": 6.116, "b": 9.649, "c": 6.193, "beta": 89.73}, "sites": [["Li", "8j", 0.1382, 0.324, 0.1206], ["Sr", "2a", 0, 0, 0], ["Sr", "4h", 0, 0.1919, 0.5], ["Si", "4i", 0.39, 0, 0.3277], ["N", "4i", 0.3185, 0, 0.6212], ["N", "8j", 0.1991, 0.3499, 0.7956]], "relaxed_in": "r²SCAN", "starting_structure": "a calculated one from the Materials Project"}, "values": {"static_permittivity": 20.9, "electronic_permittivity": 4.68, "ionic_permittivity": 16.2, "refractive_index": 2.16, "principal_refractive_indices": [2.103, 2.186, 2.202], "birefringence": 0.098, "reflectance_below_the_gap": 0.135, "electronic_polarisability_Å3_per_formula_unit": 24.0, "static_permittivity_tensor": [[20.8, 0, -6.2], [0, 21.9, 0], [-6.2, 0, 20.0]], "electronic_permittivity_tensor": [[4.73, 0, 0.13], [0, 4.85, 0], [0.13, 0, 4.48]], "born_charges_e": [{"site": "Li", "mean": 0.96, "tensor": [[0.85, -0.17, -0.11], [-0.21, 0.93, -0.02], [-0.05, 0.04, 1.08]]}, {"site": "Sr1", "mean": 2.73, "tensor": [[2.89, 0, 0.27], [0, 2.57, 0], [0.47, 0, 2.73]]}, {"site": "Sr2", "mean": 2.34, "tensor": [[2.61, 0, 0], [0, 2.5, 0], [-0.11, 0, 1.91]]}, {"site": "Si", "mean": 2.48, "tensor": [[2.25, 0, 0.7], [0, 2.68, 0], [0.62, 0, 2.53]]}, {"site": "N1", "mean": -2.73, "tensor": [[-3.12, 0, -0.04], [0, -2.28, 0], [-0.09, 0, -2.79]]}, {"site": "N2", "mean": -2.69, "tensor": [[-2.44, 0.22, -0.29], [0.31, -3.03, 0.37], [-0.28, 0.19, -2.59]]}], "infrared_active_frequencies_cm-1": [44, 100, 135, 139, 192, 210, 263, 291, 370, 392, 417, 422, 472, 493, 507, 517, 579, 623, 689, 782, 813], "permittivity_that_each_adds": [4.72, 1.19, 3.43, 0.74, 1.74, 0.66, 0.09, 0.58, 0.31, 0.43, 0.16, 0.25, 0.53, 0.02, 0.28, 0.04, 0.0, 0.17, 0.35, 0.14, 0.36], "other_optical_frequencies_cm-1": [127, 137, 169, 225, 255, 269, 323, 399, 407, 417, 436, 453, 453, 493, 525, 538, 555, 589, 681, 839, 850], "highest_polar_longitudinal_frequency_cm-1": 913}, "ground_state": {"method": "r²SCAN", "program": "dft", "energy_above_hull_meV_per_atom": 0, "magnetic_order": "none"}, "notes_on_the_results": {"notes": ["Of the 16.2 that the ions add to the mean permittivity, 4.72 comes from the vibration at 44 cm⁻¹ (kinetic energy 81% Sr), 3.43 from that at 135 cm⁻¹ (42% Sr, 39% N and 14% Si) and 1.74 from that at 192 cm⁻¹ (46% Sr, 29% N, 15% Si and 10% Li). The polar vibrations' mean frequency, weighted by what each adds and taken over inverse squares, is 75 cm⁻¹.", "The lowest optical vibration's kinetic energy is 81% Sr, and the highest one's 75% N and 24% Si.", "The structure's symmetry forbids piezoelectricity."]}, "run_times": {"this_property": ["r²SCAN DFPT Γ-point phonons, permittivity and Born charges with their ground state (15 atoms, 72 k-points, further k-points of its own for the field's response): 29 s on 16 vCPUs (AMD EPYC).", "r²SCAN DFPT Γ-point phonons with their ground state (15 atoms, 300 k-points): 50 s on 16 vCPUs (AMD EPYC).", "Together these used 21 vCPU-minutes."]}}